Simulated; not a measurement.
{"material": "amorphous B₁O₁.₂₉N₀.₁₄ on Si", "family": "amorphous insulators on silicon, germanium and other cubic channels", "design": {"channel": "Si", "host": "B", "guest": null, "share": 0.3, "nitrogen": 0.1}, "what": "one periodic stack of amorphous B₁O₁.₂₉N₀.₁₄ and Si(001), with two interfaces", "formula": "B60N10O91Si88", "method": "A stack is periodic, with two abrupt interfaces on Si(001), and has no native oxide, interlayer, hydrogen or fixed charge. The insulator has just enough extra anions to take the electrons of the faces' cut bonds. The insulator was melted and quenched between the faces by the learned potential PET-MAD, with every mass set to 25 u, under restraints that keep the channel whole, its back bonds free of anions, the anions apart and the film unpolarised. Then r²SCAN relaxed it for up to about eight steps at one k-point, with the channel's inner planes held, and lined up the two sides by the potentials at their atoms. The insulator's edges are medians over 6 cells of the glass alone, which PET-MAD quenched and r²SCAN relaxed. They are from PBE0 with 1/ε∞ of exact exchange, in one snapshot of PET-MAD's zero-point and 300 K vibrations. The channel's edges are HSE06's at r²SCAN's lattice, with the valence edge raised as spin–orbit coupling raises r²SCAN's. The code is our DFT code, but for the channel's lattice and spin–orbit shift and the glass's ε∞, which are VASP's.", "check_against_measurements": {"summary": "This method failed its check, against internal photoemission from one group on 12 channels and photoemission from seven groups on silicon. Between channels, a change in the insulator's conduction edge over the channel's valence edge was 0.68 eV off (root mean square), where 0.5 was allowed and predicting no change gives 0.70. A change of insulator was 0.69 eV off for electrons, against 0.64, and 0.87 for holes, against 0.92. Without silica, both were about twice as far off as predicting no change. Against internal photoemission, the conduction edges of insulators other than silica lay 0.5 eV too low on silicon, on average, and 0.5 eV too high on germanium. Barriers for holes were 0.7 eV too high on average, and Al₂O₃'s and HfO₂'s on silicon 0.9 to 2.3 eV too high. Nine of the alloy channels weren't compared, SiGe among them. The channel's gap, which the barrier for electrons subtracts, is unchecked, as are the density, the permittivity and the bonds.", "properties": {}}, "caveats": ["The potential feels no long-range field, and it sets where the ions near the interface end up, and so the interface's dipole. Melting eight pairs again in r²SCAN moved their mean barriers by up to 0.7 eV, and the standard errors leave that out.", "A stack has a gap if r²SCAN gives it over 0.3 eV at its one k-point. The others are averaged in, and the mean is unsound if they are the majority.", "By our own rule, a cell is partly crystallised if its cations' strongest Bragg peak is over half a perfect crystal's. Glassy ones have 0.15 to 0.4 of it, and some lie between.", "The hybrid's gaps of these glasses can miss those of real films by about 2 eV either way. Silica's is 9.9 eV against a measured 8.9 (Afanas'ev and Stesmans, 2000)."], "this_stack": {"electron_barrier_ev": 3.668, "hole_barrier_ev": 4.539, "r2scan_gap_at_one_k_point_ev": 1.235}, "mean_of_all_stacks": {"electron_barrier_ev": 3.547, "hole_barrier_ev": 4.659, "percent_with_a_gap": 70.0}, "partly_crystallised": false, "strongest_bragg_peak_of_the_cations": 0.148, "mean_atom_of_the_channel_faces": {"bonds_to_insulator_anions": 2.0, "bonds_to_insulator_cations": 0.062, "bonds_along_the_face": 0.0, "share_with_under_four_bonds": 0.0}, "largest_force_left_ev_angstrom": 0.096, "quench_ps": 13.8, "structure_from_learned_potential": {"lattice_angstrom": [[10.88, 0.0, 0.0], [0.0, 10.88, 0.0], [0.0, 0.0, 33.305]], "sites_fractional": [["Si", 0.0087, 0.0105, 0.4028], ["Si", 0.2984, 0.2864, 0.4076], ["Si", 0.9785, 0.4628, 0.4116], ["Si", 0.2576, 0.7685, 0.4041], ["Si", 0.4728, 0.966, 0.4145], ["Si", 0.7642, 0.2649, 0.405], ["Si", 0.4932, 0.4951, 0.3989], ["Si", 0.7029, 0.6906, 0.4156], ["Si", 0.1307, 0.3706, 0.3699], ["Si", 0.386, 0.1233, 0.3702], ["Si", 0.12, 0.8736, 0.3637], ["Si", 0.3668, 0.6272, 0.3642], ["Si", 0.6262, 0.3708, 0.3633], ["Si", 0.8674, 0.1207, 0.3654], ["Si", 0.6211, 0.8598, 0.3745], ["Si", 0.8694, 0.6149, 0.3733], ["Si", 0.0012, 0.248, 0.3274], ["Si", 0.2525, 0.0038, 0.3272], ["Si", 0.9914, 0.7422, 0.3282], ["Si", 0.2434, 0.498, 0.3261], ["Si", 0.5006, 0.2441, 0.3256], ["Si", 0.7411, 0.9898, 0.3289], ["Si", 0.4998, 0.751, 0.3269], ["Si", 0.7525, 0.5009, 0.3263], ["Si", 0.125, 0.125, 0.2858], ["Si", 0.375, 0.375, 0.2858], ["Si", 0.125, 0.625, 0.2858], ["Si", 0.375, 0.875, 0.2858], ["Si", 0.625, 0.125, 0.2858], ["Si", 0.875, 0.375, 0.2858], ["Si", 0.625, 0.625, 0.2858], ["Si", 0.875, 0.875, 0.2858], ["Si", 0.0, 0.0, 0.245], ["Si", 0.25, 0.25, 0.245], ["Si", 0.0, 0.5, 0.245], ["Si", 0.25, 0.75, 0.245], ["Si", 0.5, 0.0, 0.245], ["Si", 0.75, 0.25, 0.245], ["Si", 0.5, 0.5, 0.245], ["Si", 0.75, 0.75, 0.245], ["Si", 0.125, 0.375, 0.2042], ["Si", 0.375, 0.125, 0.2042], ["Si", 0.125, 0.875, 0.2042], ["Si", 0.375, 0.625, 0.2042], ["Si", 0.625, 0.375, 0.2042], ["Si", 0.875, 0.125, 0.2042], ["Si", 0.625, 0.875, 0.2042], ["Si", 0.875, 0.625, 0.2042], ["Si", 0.0, 0.25, 0.1633], ["Si", 0.25, 0.0, 0.1633], ["Si", 0.0, 0.75, 0.1633], ["Si", 0.25, 0.5, 0.1633], ["Si", 0.5, 0.25, 0.1633], ["Si", 0.75, 0.0, 0.1633], ["Si", 0.5, 0.75, 0.1633], ["Si", 0.75, 0.5, 0.1633], ["Si", 0.125, 0.125, 0.1225], ["Si", 0.375, 0.375, 0.1225], ["Si", 0.125, 0.625, 0.1225], ["Si", 0.375, 0.875, 0.1225], ["Si", 0.625, 0.125, 0.1225], ["Si", 0.875, 0.375, 0.1225], ["Si", 0.625, 0.625, 0.1225], ["Si", 0.875, 0.875, 0.1225], ["Si", 0.0052, 0.002, 0.0806], ["Si", 0.2512, 0.2447, 0.0816], ["Si", 0.0008, 0.5004, 0.0831], ["Si", 0.247, 0.7554, 0.0813], ["Si", 0.5059, 0.9992, 0.0807], ["Si", 0.7475, 0.2471, 0.0814], ["Si", 0.4999, 0.5037, 0.0821], ["Si", 0.7505, 0.7471, 0.0821], ["Si", 0.1236, 0.3741, 0.0436], ["Si", 0.3837, 0.1267, 0.04], ["Si", 0.1369, 0.8869, 0.0373], ["Si", 0.3769, 0.6344, 0.0422], ["Si", 0.625, 0.3785, 0.042], ["Si", 0.8759, 0.124, 0.0405], ["Si", 0.6335, 0.8723, 0.0398], ["Si", 0.8795, 0.6254, 0.0422], ["Si", 0.9747, 0.2776, 0.0023], ["Si", 0.2906, 0.9904, 0.9945], ["Si", 0.9984, 0.7605, 0.0032], ["Si", 0.2689, 0.4854, 0.007], ["Si", 0.4813, 0.2793, 0.001], ["Si", 0.7899, 0.9635, 0.0008], ["Si", 0.4857, 0.7712, 0.0002], ["Si", 0.7702, 0.4831, 0.0027], ["O", 0.5842, 0.7866, 0.6506], ["O", 0.9489, 0.0157, 0.6035], ["O", 0.5294, 0.5405, 0.5057], ["O", 0.1129, 0.6441, 0.7915], ["B", 0.016, 0.6519, 0.7659], ["B", 0.1749, 0.0108, 0.919], ["B", 0.118, 0.5852, 0.9458], ["N", 0.3624, 0.7402, 0.6454], ["B", 0.0356, 0.0243, 0.6336], ["B", 0.6315, 0.2029, 0.4775], ["O", 0.6022, 0.1806, 0.6437], ["B", 0.33, 0.7835, 0.6062], ["O", 0.5354, 0.5242, 0.9195], ["O", 0.728, 0.0191, 0.96], ["O", 0.4043, 0.8722, 0.5881], ["B", 0.23, 0.3307, 0.5275], ["O", 0.0615, 0.4847, 0.6859], ["O", 0.1056, 0.1286, 0.6338], ["B", 0.3626, 0.8183, 0.7994], ["O", 0.51, 0.9019, 0.5256], ["O", 0.8941, 0.8612, 0.9863], ["O", 0.1107, 0.1191, 0.4132], ["B", 0.6703, 0.0688, 0.7456], ["B", 0.1289, 0.2326, 0.6551], ["B", 0.4804, 0.4568, 0.6713], ["B", 0.2551, 0.0415, 0.7586], ["O", 0.8293, 0.1373, 0.5592], ["B", 0.0373, 0.9862, 0.4823], ["O", 0.2969, 0.562, 0.8189], ["O", 0.9761, 0.5503, 0.7458], ["B", 0.993, 0.5275, 0.5638], ["O", 0.7468, 0.7832, 0.741], ["O", 0.2807, 0.0018, 0.7205], ["O", 0.0348, 0.208, 0.9633], ["N", 0.3673, 0.3769, 0.9842], ["B", 0.6505, 0.7662, 0.6164], ["O", 0.6151, 0.8118, 0.5792], ["O", 0.7572, 0.7031, 0.6196], ["O", 0.3578, 0.8703, 0.4198], ["O", 0.2589, 0.2833, 0.9266], ["B", 0.4157, 0.5864, 0.5093], ["O", 0.7809, 0.9722, 0.5139], ["B", 0.8718, 0.7834, 0.7303], ["O", 0.4257, 0.1539, 0.9111], ["B", 0.1695, 0.1318, 0.4492], ["O", 0.8587, 0.771, 0.5192], ["O", 0.8707, 0.3604, 0.4204], ["O", 0.2223, 0.5647, 0.6474], ["O", 0.7481, 0.7226, 0.4608], ["O", 0.3578, 0.4922, 0.8826], ["O", 0.9559, 0.761, 0.7603], ["O", 0.7196, 0.5951, 0.8694], ["B", 0.4662, 0.816, 0.6604], ["O", 0.703, 0.3427, 0.6098], ["O", 0.1538, 0.4584, 0.8609], ["B", 0.0678, 0.014, 0.8023], ["O", 0.3187, 0.8462, 0.8371], ["O", 0.4164, 0.0977, 0.5165], ["B", 0.5085, 0.8643, 0.5652], ["B", 0.0518, 0.5146, 0.8764], ["O", 0.2326, 0.7407, 0.5839], ["O", 0.489, 0.3497, 0.6928], ["N", 0.1553, 0.3495, 0.6355], ["O", 0.5422, 0.4743, 0.636], ["O", 0.7848, 0.054, 0.7614], ["O", 0.5108, 0.9941, 0.4611], ["B", 0.6174, 0.4343, 0.6058], ["B", 0.0524, 0.4694, 0.7263], ["O", 0.0473, 0.9293, 0.6599], ["O", 0.543, 0.6983, 0.9616], ["B", 0.6291, 0.641, 0.8429], ["O", 0.9487, 0.045, 0.8073], ["O", 0.9687, 0.7523, 0.6267], ["O", 0.0555, 0.0474, 0.9143], ["O", 0.1861, 0.7192, 0.4444], ["B", 0.0547, 0.4646, 0.4948], ["B", 0.4683, 0.5505, 0.8857], ["O", 0.3087, 0.7305, 0.7765], ["N", 0.9338, 0.5006, 0.8603], ["O", 0.3686, 0.6197, 0.5462], ["B", 0.7544, 0.1006, 0.9304], ["O", 0.0297, 0.4982, 0.4558], ["B", 0.8784, 0.893, 0.517], ["B", 0.5937, 0.5901, 0.9483], ["B", 0.2597, 0.6853, 0.5487], ["B", 0.2676, 0.5039, 0.8537], ["O", 0.9758, 0.5063, 0.5235], ["O", 0.9053, 0.5888, 0.5844], ["O", 0.2608, 0.2166, 0.4503], ["O", 0.8674, 0.1464, 0.9234], ["N", 0.2537, 0.0659, 0.9504], ["O", 0.511, 0.626, 0.856], ["O", 0.5585, 0.219, 0.9632], ["B", 0.4098, 0.2579, 0.7052], ["O", 0.5935, 0.5869, 0.4218], ["O", 0.389, 0.8772, 0.9848], ["O", 0.1226, 0.3845, 0.746], ["B", 0.6236, 0.5447, 0.5334], ["B", 0.8661, 0.1067, 0.5969], ["B", 0.766, 0.0885, 0.5281], ["O", 0.8986, 0.8025, 0.6917], ["O", 0.1596, 0.3978, 0.5013], ["B", 0.7034, 0.7392, 0.7746], ["B", 0.9718, 0.8276, 0.6594], ["O", 0.9969, 0.9388, 0.5172], ["O", 0.1205, 0.9435, 0.8318], ["O", 0.1901, 0.2937, 0.5647], ["B", 0.1857, 0.2988, 0.7235], ["O", 0.3951, 0.3968, 0.4198], ["O", 0.6999, 0.5443, 0.9643], ["B", 0.2206, 0.9077, 0.8527], ["N", 0.6526, 0.138, 0.9037], ["B", 0.5755, 0.1336, 0.6805], ["O", 0.1351, 0.0537, 0.77], ["B", 0.8774, 0.682, 0.61], ["B", 0.4624, 0.005, 0.7795], ["B", 0.827, 0.0691, 0.8003], ["O", 0.8732, 0.3815, 0.9875], ["N", 0.2074, 0.4953, 0.9584], ["O", 0.4629, 0.8804, 0.7844], ["O", 0.4053, 0.5499, 0.6843], ["O", 0.6742, 0.1602, 0.5132], ["B", 0.3871, 0.0175, 0.6991], ["O", 0.8155, 0.1666, 0.6289], ["B", 0.7736, 0.698, 0.5005], ["B", 0.2792, 0.3828, 0.9507], ["N", 0.4461, 0.1352, 0.6944], ["B", 0.8282, 0.5492, 0.864], ["O", 0.5167, 0.2521, 0.4773], ["O", 0.228, 0.9296, 0.8935], ["O", 0.6095, 0.4925, 0.5698], ["B", 0.3149, 0.1699, 0.9306], ["N", 0.6622, 0.6938, 0.8068], ["O", 0.5651, 0.0652, 0.7683], ["O", 0.3484, 0.3071, 0.5172], ["B", 0.2364, 0.643, 0.7951], ["O", 0.1379, 0.0639, 0.4821], ["O", 0.4478, 0.9184, 0.6828], ["N", 0.7489, 0.1058, 0.8318], ["O", 0.9726, 0.9588, 0.4477], ["O", 0.3092, 0.289, 0.728], ["B", 0.6947, 0.1259, 0.8644], ["O", 0.1242, 0.2287, 0.6961], ["O", 0.0814, 0.6755, 0.9732], ["O", 0.7041, 0.2014, 0.4443], ["B", 0.4245, 0.2178, 0.5035], ["B", 0.4775, 0.9977, 0.5013], ["O", 0.3486, 0.6116, 0.4752], ["O", 0.6673, 0.094, 0.7052], ["B", 0.1463, 0.3725, 0.5929], ["B", 0.9879, 0.1339, 0.9342], ["O", 0.7278, 0.6039, 0.5225], ["B", 0.707, 0.2313, 0.6281], ["B", 0.2397, 0.6747, 0.4782], ["O", 0.0964, 0.4844, 0.5824], ["O", 0.0652, 0.5924, 0.9094], ["B", 0.1489, 0.4668, 0.657], ["B", 0.3296, 0.6183, 0.6593], ["O", 0.3508, 0.0659, 0.7848], ["B", 0.5416, 0.1716, 0.9254], ["O", 0.1876, 0.6985, 0.515]]}, "structure_after_r2scan": {"lattice_angstrom": [[10.88, 0.0, 0.0], [0.0, 10.88, 0.0], [0.0, 0.0, 33.305]], "sites_fractional": [["Si", 0.0118, 0.0171, 0.4035], ["Si", 0.2969, 0.2963, 0.4063], ["Si", 0.9755, 0.4712, 0.4109], ["Si", 0.2567, 0.7755, 0.4027], ["Si", 0.4662, 0.9759, 0.4122], ["Si", 0.7643, 0.2712, 0.4051], ["Si", 0.494, 0.5028, 0.398], ["Si", 0.7012, 0.6985, 0.4138], ["Si", 0.1281, 0.3779, 0.37], ["Si", 0.3811, 0.1305, 0.3692], ["Si", 0.1174, 0.8782, 0.3633], ["Si", 0.3663, 0.6332, 0.3637], ["Si", 0.6257, 0.3746, 0.3635], ["Si", 0.8669, 0.1245, 0.3665], ["Si", 0.6184, 0.8667, 0.3745], ["Si", 0.8668, 0.6204, 0.3727], ["Si", 0.0021, 0.25, 0.3275], ["Si", 0.2523, 0.0057, 0.3266], ["Si", 0.9916, 0.7439, 0.3276], ["Si", 0.2448, 0.5004, 0.3259], ["Si", 0.5019, 0.2463, 0.3253], ["Si", 0.7427, 0.9922, 0.3287], ["Si", 0.501, 0.7539, 0.3264], ["Si", 0.7531, 0.5018, 0.3259], ["Si", 0.125, 0.125, 0.2858], ["Si", 0.375, 0.375, 0.2858], ["Si", 0.125, 0.625, 0.2858], ["Si", 0.375, 0.875, 0.2858], ["Si", 0.625, 0.125, 0.2858], ["Si", 0.875, 0.375, 0.2858], ["Si", 0.625, 0.625, 0.2858], ["Si", 0.875, 0.875, 0.2858], ["Si", 0.0, 0.0, 0.245], ["Si", 0.25, 0.25, 0.245], ["Si", 0.0, 0.5, 0.245], ["Si", 0.25, 0.75, 0.245], ["Si", 0.5, 0.0, 0.245], ["Si", 0.75, 0.25, 0.245], ["Si", 0.5, 0.5, 0.245], ["Si", 0.75, 0.75, 0.245], ["Si", 0.125, 0.375, 0.2042], ["Si", 0.375, 0.125, 0.2042], ["Si", 0.125, 0.875, 0.2042], ["Si", 0.375, 0.625, 0.2042], ["Si", 0.625, 0.375, 0.2042], ["Si", 0.875, 0.125, 0.2042], ["Si", 0.625, 0.875, 0.2042], ["Si", 0.875, 0.625, 0.2042], ["Si", 0.0, 0.25, 0.1633], ["Si", 0.25, 0.0, 0.1633], ["Si", 0.0, 0.75, 0.1633], ["Si", 0.25, 0.5, 0.1633], ["Si", 0.5, 0.25, 0.1633], ["Si", 0.75, 0.0, 0.1633], ["Si", 0.5, 0.75, 0.1633], ["Si", 0.75, 0.5, 0.1633], ["Si", 0.125, 0.125, 0.1225], ["Si", 0.375, 0.375, 0.1225], ["Si", 0.125, 0.625, 0.1225], ["Si", 0.375, 0.875, 0.1225], ["Si", 0.625, 0.125, 0.1225], ["Si", 0.875, 0.375, 0.1225], ["Si", 0.625, 0.625, 0.1225], ["Si", 0.875, 0.875, 0.1225], ["Si", 0.006, 0.0004, 0.0801], ["Si", 0.2506, 0.2451, 0.0817], ["Si", 0.0005, 0.4999, 0.0829], ["Si", 0.2469, 0.7553, 0.0811], ["Si", 0.5059, 0.9989, 0.0811], ["Si", 0.7484, 0.2461, 0.0813], ["Si", 0.5001, 0.5034, 0.0821], ["Si", 0.7518, 0.7453, 0.0821], ["Si", 0.1225, 0.3728, 0.0431], ["Si", 0.3835, 0.1264, 0.0404], ["Si", 0.1366, 0.8845, 0.0359], ["Si", 0.3762, 0.6331, 0.042], ["Si", 0.6254, 0.3783, 0.0421], ["Si", 0.8755, 0.1218, 0.0398], ["Si", 0.6323, 0.8704, 0.0405], ["Si", 0.8793, 0.6236, 0.0411], ["Si", 0.9744, 0.2754, 0.0017], ["Si", 0.2934, 0.9899, 0.9946], ["Si", 0.9976, 0.7573, 0.0013], ["Si", 0.2675, 0.4846, 0.007], ["Si", 0.4813, 0.2785, 0.0017], ["Si", 0.7877, 0.9595, 0.0008], ["Si", 0.4858, 0.7695, 0.0006], ["Si", 0.7696, 0.4805, 0.0018], ["O", 0.5792, 0.8228, 0.6475], ["O", 0.9277, 0.0475, 0.6047], ["O", 0.5276, 0.5678, 0.5052], ["O", 0.1991, 0.7239, 0.7721], ["B", 0.0815, 0.6999, 0.7611], ["B", 0.1838, 0.0149, 0.9184], ["B", 0.12, 0.5827, 0.9429], ["N", 0.3562, 0.7812, 0.6435], ["B", 0.0269, 0.0613, 0.6302], ["B", 0.6288, 0.2212, 0.4775], ["O", 0.6025, 0.2331, 0.6445], ["B", 0.3229, 0.8193, 0.6039], ["O", 0.5375, 0.5346, 0.9157], ["O", 0.7198, 0.0126, 0.9603], ["O", 0.3959, 0.9077, 0.5853], ["B", 0.2323, 0.3638, 0.5282], ["O", 0.1295, 0.5232, 0.6975], ["O", 0.0918, 0.1683, 0.6277], ["B", 0.4112, 0.868, 0.7989], ["O", 0.5005, 0.9325, 0.5227], ["O", 0.8918, 0.8583, 0.9852], ["O", 0.1172, 0.1232, 0.4133], ["B", 0.6808, 0.1355, 0.7466], ["B", 0.1189, 0.2634, 0.653], ["B", 0.4737, 0.4997, 0.6723], ["B", 0.2748, 0.0925, 0.7623], ["O", 0.7475, 0.1228, 0.5734], ["B", 0.0338, 0.0079, 0.484], ["O", 0.3303, 0.5758, 0.8058], ["O", 0.035, 0.5838, 0.7569], ["B", 0.9865, 0.5574, 0.5633], ["O", 0.7907, 0.8172, 0.7482], ["O", 0.3001, 0.0342, 0.7265], ["O", 0.0371, 0.2077, 0.9626], ["N", 0.367, 0.376, 0.9846], ["B", 0.6443, 0.8019, 0.6132], ["O", 0.6046, 0.8404, 0.5758], ["O", 0.7547, 0.7453, 0.6166], ["O", 0.3551, 0.8767, 0.4202], ["O", 0.2658, 0.285, 0.9252], ["B", 0.4139, 0.6135, 0.5084], ["O", 0.772, 0.99, 0.5162], ["B", 0.907, 0.8176, 0.7305], ["O", 0.4318, 0.1545, 0.9102], ["B", 0.169, 0.1467, 0.4499], ["O", 0.8607, 0.793, 0.5156], ["O", 0.8718, 0.3654, 0.4204], ["O", 0.24, 0.5877, 0.6418], ["O", 0.7486, 0.7355, 0.4586], ["O", 0.3639, 0.5212, 0.8742], ["O", 0.0077, 0.7993, 0.754], ["O", 0.721, 0.5122, 0.8498], ["B", 0.4623, 0.8549, 0.658], ["O", 0.7091, 0.3949, 0.6127], ["O", 0.1664, 0.5015, 0.8445], ["B", 0.082, 0.0713, 0.8019], ["O", 0.326, 0.8909, 0.828], ["O", 0.4069, 0.1278, 0.5129], ["B", 0.4987, 0.8954, 0.5621], ["B", 0.0687, 0.5173, 0.8702], ["O", 0.2277, 0.772, 0.5815], ["O", 0.471, 0.3917, 0.6929], ["N", 0.1487, 0.3844, 0.6373], ["O", 0.538, 0.5141, 0.6373], ["O", 0.796, 0.1215, 0.7612], ["O", 0.4998, 0.0198, 0.458], ["B", 0.6153, 0.4777, 0.6073], ["B", 0.0884, 0.4919, 0.7352], ["O", 0.0512, 0.9654, 0.6554], ["O", 0.5449, 0.6968, 0.9623], ["B", 0.6574, 0.6182, 0.8367], ["O", 0.9625, 0.0998, 0.8049], ["O", 0.9672, 0.7868, 0.6243], ["O", 0.0612, 0.0384, 0.9163], ["O", 0.1795, 0.7272, 0.4423], ["B", 0.0478, 0.4855, 0.4948], ["B", 0.4813, 0.5629, 0.8802], ["O", 0.4088, 0.7593, 0.7791], ["N", 0.9521, 0.4729, 0.8601], ["O", 0.3687, 0.6555, 0.5447], ["B", 0.7544, 0.094, 0.9315], ["O", 0.0198, 0.5119, 0.4557], ["B", 0.8729, 0.9157, 0.5173], ["B", 0.5939, 0.5902, 0.9473], ["B", 0.2562, 0.7142, 0.5468], ["B", 0.2858, 0.5333, 0.8418], ["O", 0.9693, 0.53, 0.5234], ["O", 0.8994, 0.6236, 0.5827], ["O", 0.2587, 0.2333, 0.4502], ["O", 0.8709, 0.1297, 0.9257], ["N", 0.2606, 0.0682, 0.9505], ["O", 0.5412, 0.6306, 0.8516], ["O", 0.5585, 0.2206, 0.9635], ["B", 0.4001, 0.292, 0.7041], ["O", 0.5936, 0.5936, 0.4215], ["O", 0.3903, 0.8757, 0.9844], ["O", 0.1027, 0.3768, 0.7496], ["B", 0.6198, 0.5748, 0.5334], ["B", 0.8337, 0.1282, 0.6029], ["B", 0.7326, 0.0943, 0.5339], ["O", 0.9118, 0.836, 0.6907], ["O", 0.1541, 0.4216, 0.502], ["B", 0.751, 0.759, 0.7801], ["B", 0.9767, 0.8624, 0.6567], ["O", 0.9878, 0.9694, 0.5194], ["O", 0.1319, 0.996, 0.8306], ["O", 0.203, 0.3364, 0.5673], ["B", 0.1702, 0.3047, 0.7235], ["O", 0.3929, 0.4069, 0.4185], ["O", 0.6978, 0.5377, 0.9628], ["B", 0.2331, 0.9474, 0.848], ["N", 0.659, 0.1426, 0.9048], ["B", 0.5772, 0.1816, 0.6808], ["O", 0.1545, 0.1162, 0.7714], ["B", 0.874, 0.7186, 0.6077], ["B", 0.4848, 0.0733, 0.783], ["B", 0.8402, 0.1253, 0.8004], ["O", 0.8725, 0.3785, 0.9866], ["N", 0.2072, 0.494, 0.9581], ["O", 0.5026, 0.9506, 0.7893], ["O", 0.409, 0.6011, 0.6852], ["O", 0.6617, 0.1763, 0.514], ["B", 0.395, 0.0533, 0.7004], ["O", 0.8184, 0.2172, 0.6313], ["B", 0.7742, 0.718, 0.4983], ["B", 0.2811, 0.3825, 0.9505], ["N", 0.4481, 0.1732, 0.6938], ["B", 0.8389, 0.4935, 0.8544], ["O", 0.518, 0.2796, 0.476], ["O", 0.243, 0.9502, 0.8892], ["O", 0.6004, 0.5291, 0.5706], ["B", 0.3219, 0.172, 0.9301], ["N", 0.711, 0.7007, 0.8102], ["O", 0.5773, 0.1453, 0.7699], ["O", 0.3486, 0.3396, 0.5156], ["B", 0.3102, 0.6818, 0.7854], ["O", 0.1321, 0.0881, 0.484], ["O", 0.4487, 0.9569, 0.6807], ["N", 0.7645, 0.1513, 0.8334], ["O", 0.9762, 0.9702, 0.4492], ["O", 0.2951, 0.31, 0.726], ["B", 0.7047, 0.1512, 0.8659], ["O", 0.1136, 0.243, 0.6933], ["O", 0.0727, 0.6739, 0.9685], ["O", 0.7063, 0.2122, 0.4457], ["B", 0.421, 0.2484, 0.5009], ["B", 0.4665, 0.0267, 0.498], ["O", 0.3444, 0.6291, 0.4745], ["O", 0.6719, 0.1481, 0.7054], ["B", 0.1456, 0.41, 0.5943], ["B", 0.9916, 0.125, 0.9357], ["O", 0.7257, 0.6302, 0.5227], ["B", 0.7096, 0.282, 0.63], ["B", 0.2339, 0.6896, 0.4768], ["O", 0.0875, 0.5162, 0.5832], ["O", 0.0842, 0.5881, 0.9043], ["B", 0.1717, 0.4968, 0.66], ["B", 0.3328, 0.6582, 0.6574], ["O", 0.368, 0.1223, 0.788], ["B", 0.5453, 0.1735, 0.9256], ["O", 0.182, 0.7181, 0.5134]]}, "definitions": "The barrier for holes is the channel's valence edge less the insulator's, and that for electrons is the insulator's conduction edge less the channel's. By our own rule, the glass's valence edge passes over one filled level for every 20 anions, which in oxides usually puts it 0.2 to 0.7 eV under the highest, and with nitrogen can put it further. Its conduction edge passes over up to as many empty levels that are spread over fewer than ten atoms.", "run_times": ["r²SCAN and HSE06 on the channel's crystal in our DFT code (8 atoms): 26 s on 16 vCPUs (Intel Xeon).", "melt, quench and vibrations of the glass with PET-MAD, 6 runs (136 atoms): 3,116 to 3,662 s each on 4 vCPUs (AMD EPYC).", "r²SCAN relaxation of the glass in our DFT code, 6 runs (136 atoms): 267 to 614 s each on 16 vCPUs (AMD EPYC).", "levels of the glass in our DFT code, once with HSE06 and twice with dielectric-dependent PBE0, 6 runs (136 atoms): 263 to 459 s each on 16 vCPUs (AMD EPYC, Intel Xeon).", "melt and quench of the insulator on the channel with PET-MAD, 10 runs (249 atoms): 775 to 1,265 s each on 16 vCPUs (AMD EPYC, Intel Xeon).", "r²SCAN relaxation of the stack in our DFT code, 10 runs (249 atoms): 181 to 409 s each on 16 vCPUs (AMD EPYC, Intel Xeon)."]}